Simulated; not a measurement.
{"formula": "LaAu2In", "space_group": "Fm-3m", "property": "Mössbauer parameters", "of": {"nucleus": "197Au"}, "method": {"name": "r²SCAN", "program": "dft", "known_error": "In our tests on ten salts, and no alloy, its splittings missed the measured ones by 0.4 mm/s on average, and by as much where they were small."}, "notes": ["The parameters are for atoms at rest. They are calculated with harder PAW data than usual. Velocities are for the γ ray of 77.3 keV.", "The line was fitted to shifts from −1.47 to +2.45 mm/s, so one outside that range may be further off.", "The values leave out spin–orbit coupling."], "values": {"sites": {"Au": {"isomer_shift_mm_per_s": null, "quadrupole_splitting_mm_per_s": 0}}}, "structure": {"cell": {"a": 7.201}, "sites": [["La", "4a", 0, 0, 0], ["Au", "8c", 0.25, 0.25, 0.25], ["In", "4b", 0.5, 0.5, 0.5]], "relaxed_in": "r²SCAN", "starting_structure": "a calculated one from the Open Quantum Materials Database"}, "ground_state": {"method": "r²SCAN", "program": "dft", "energy_above_hull_meV_per_atom": 21, "magnetic_order": "none"}, "notes_on_the_results": {"notes": ["At Au the isomer shift comes out as +5.50 mm/s.", "By Löwdin's projections, Au's d orbitals hold 9.63 electrons. These counts move charge from anions to cations, so they compare only between sites with like neighbours, and to about 0.03 electron.", "The isomer shift is against a source in Pt, from the density at the nucleus by a straight line that is fitted to the measured shifts of 12 sites. It misses those by nearly a fifth of their range, so the shift isn't given as a value.", "The remaining notes are on the crystal's structure and ground state.", "Another structure of this formula, one from OQMD in space group P6_3/mmc, lies 9 meV per atom below the crystal."]}, "run_times": {"this_property": ["r²SCAN single point with electric field gradients, 2 runs (4 atoms, 800 eV cutoff): 34 s (16×16×16 k-mesh) and 70 s (22×22×22 k-mesh) on 4 vCPUs (Intel Xeon).", "r²SCAN single point (4 atoms, 13×13×13 k-mesh): 14 s on 4 vCPUs (Intel Xeon).", "Together these used 7.9 vCPU-minutes."]}}